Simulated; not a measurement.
{"formula": "URuH6", "space_group": "R-3m", "property": "effective masses", "method": {"name": "r²SCAN without spin–orbit coupling or phonons, as the bare bands' conductivity masses, averaged over each edge's carriers at 300 K", "program": "The DFT code and BoltzTraP2 26.3.1"}, "notes": ["A carrier's mass is the harmonic mean over directions.", "The distance to the next band is the least at one k-point, among the states within 0.1 eV of the edge.", "The masses are averaged over magnetic domains.", "A density-of-states mass is that of one band with both spins which would hold as many carriers.", "The moments are held in their order, which a real crystal may have lost at 300 K. Another order, even of nearly the same energy, can halve or double a heavy mass.", "In reality an actinide's 5f bands are much changed by spin–orbit coupling and by correlation, which are left out, so the figures for any edge that is made of them are only a rough guide.", "Coordinates of k are in the reciprocal axes of the conventional cell.", "The remaining notes are on the crystal's structure and ground state.", "A partly filled 5f shell has several states in r²SCAN, and a calculation can end in one that is up to 0.1 eV per atom above the lowest, with another gap and another ranking of the magnetic orders.", "The ground state's moments on uranium are the spins alone, without the orbital moments that spin–orbit coupling brings. The real moments on uranium, and their order, may be quite different, or they may vanish.", "r²SCAN puts the filled 5f levels of uranium too high and the empty ones too low, so the real gap may be much wider than r²SCAN's.", "r²SCAN can choose the wrong magnetic order, or give one to a crystal that really has none."], "caution": "Some of these results are doubtful; see the notes after them.", "values": {"electron_mass_mₑ": 3.8, "electron_masses_by_direction_mₑ": {"in the ab plane": 3.8, "along c": 3.8}, "electron_density_of_states_mass_mₑ": 5.9, "effective_density_of_conduction_states_at_300_K_per_cm3": 3.6e+20, "conduction_bottom_at": "zone-boundary point k = (0, 0.5, 1)", "distance_to_the_next_conduction_band_of_its_spin_eV": 0.16, "distance_to_the_conduction_bottom_of_the_other_spin_eV": 1.07, "hole_mass_mₑ": 3.6, "hole_density_of_states_mass_mₑ": 5.3, "effective_density_of_valence_states_at_300_K_per_cm3": 3e+20, "valence_top_at": "zone-boundary point k = (0, 0, 1.5)", "distance_to_the_next_valence_band_of_its_spin_eV": 0.12, "distance_to_the_valence_top_of_the_other_spin_eV": 0.93}, "structure": {"cell": {"a": 4.409, "c": 11.478}, "sites": [["U", "3a", 0, 0, 0], ["Ru", "3b", 0, 0, 0.5], ["H", "18h", 0.1521, 0.8479, 0.2483]], "relaxed_in": "r²SCAN", "starting_structure": "a calculated one from the Alexandria database"}, "ground_state": {"method": "r²SCAN", "program": "dft", "energy_above_hull_meV_per_atom": 2, "magnetic_order": "ferromagnetic", "kind_of_order_is_decided_in_this_method": false}, "notes_on_the_results": {"notes": ["HSE06 puts the valence top at zone-boundary point k = (0.5, 0, 0.5), so the holes' masses may differ from these.", "The gap of these bands, 0.42 eV, is well under HSE06's, 2.26, so their edges may be other states than the real ones, or have other shapes.", "The remaining notes are on the crystal's structure and ground state.", "A distortion to a lower symmetry strains the crystal by up to 2.0% and shifts atoms by up to 0.05 Å, which is averaged out in the structure that is given."], "on_the_method": {"known_error": "We have no test on magnets or on bands as narrow as its electrons' and holes', whose masses depend strongly on the functional, and whose real carriers often hop as small polarons."}}, "run_times": {"this_property": ["r²SCAN single point with band energies, 4 runs (8 atoms, 576 k-points, spin-polarised): from 11 s (bands at 320 k-points) to 37 s (bands at 251 k-points) on 16 vCPUs (Intel Xeon), summing to 83 s.", "BoltzTraP2, band interpolation and Boltzmann transport (8 atoms, 5 bands, 504 irreducible k-points): 12 s on 4 vCPUs (AMD EPYC).", "Together these used 23 vCPU-minutes."]}}